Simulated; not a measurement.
{"formula": "CaCrP2O7", "space_group": "P-1", "property": "effective masses", "method": {"name": "r²SCAN+U without spin–orbit coupling or phonons, as the bare bands' conductivity masses, averaged over each edge's carriers at 300 K", "program": "The DFT code and BoltzTraP2 26.3.1"}, "notes": ["A carrier's mass is the harmonic mean over directions.", "The distance to the next band is the least at one k-point, among the states within 0.1 eV of the edge.", "The moments are held in their order, which a real crystal may have lost at 300 K. Another order, even of nearly the same energy, can halve or double a heavy mass.", "Values are capped at 50 mₑ. A heavier mass is only rough, and the interpolation's noise can make it far too light.", "These masses can depend strongly on the U, and with the same U two codes differed by a quarter in one of our tests. Real carriers in such a crystal may hop as small polarons, which are left out.", "The remaining notes are on the crystal's structure and ground state.", "In our tests on oxides, the gap in r²SCAN with a U missed measured ones by 0.5 eV on average, and was about as often too wide as too narrow.", "r²SCAN+U can choose the wrong magnetic order, or give one to a crystal that really has none."], "caution": "Some of these results are doubtful; see the notes after them.", "structure": {"cell": {"a": 5.913, "b": 6.526, "c": 7.538, "alpha": 81.3, "beta": 87.25, "gamma": 69.09}, "sites": [["Ca", "2i", 0.1953, 0.3244, 0.3355], ["Cr", "2i", 0.216, 0.8787, 0.8302], ["P", "2i", 0.2677, 0.7851, 0.3949], ["P", "2i", 0.3385, 0.3407, 0.8795], ["O", "2i", 0.114, 0.0084, 0.2898], ["O", "2i", 0.1228, 0.641, 0.4631], ["O", "2i", 0.1597, 0.5794, 0.8583], ["O", "2i", 0.2335, 0.1851, 0.8172], ["O", "2i", 0.4383, 0.647, 0.2475], ["O", "2i", 0.4181, 0.8176, 0.5365], ["O", "2i", 0.4424, 0.2676, 0.0703]], "relaxed_in": "r²SCAN+U (U = 1 eV on Cr)", "starting_structure": "a calculated one from the Alexandria database"}, "values": {"electron_mass_mₑ": 29, "electron_masses_by_direction_mₑ": {"at 2° from b": 12, "at 23° from [101]": "over 50", "at 7° from [10−1]": "over 50"}, "electron_density_of_states_mass_mₑ": 16, "effective_density_of_conduction_states_at_300_K_per_cm3": 1.6e+21, "distance_to_the_next_conduction_band_of_its_spin_eV": 0.19, "hole_mass_mₑ": "over 50", "hole_masses_by_direction_mₑ": {"at 21° from [1−11]": 31, "at 6° from [11−1]": "over 50", "at 22° from [011]": "over 50"}, "hole_density_of_states_mass_mₑ": 18, "effective_density_of_valence_states_at_300_K_per_cm3": 2e+21, "distance_to_the_next_valence_band_of_its_spin_eV": 0.0}, "ground_state": {"method": "r²SCAN+U", "program": "dft", "energy_above_hull_meV_per_atom": 15, "magnetic_order": "antiferromagnetic"}, "notes_on_the_results": {"notes": ["Electrons: 11.5 mₑ at 2° from b, 75 at 23° from [101] and 390 at 7° from [10−1], with a harmonic mean of 29.2. Their density-of-states mass, with all bands and valleys, is 15.8 mₑ. At the edge's own wavevector, the next band of its spin lies 0.25 eV higher. Among the states within 0.1 eV of the edge, that vertical distance falls to about 0.19 eV.", "Holes: 31.0 mₑ at 21° from [1−11], 60 at 6° from [11−1] and 340 at 22° from [011], with a harmonic mean of 58. Their density-of-states mass, with all bands and valleys, is 18.3 mₑ. At the edge's own wavevector, the next band of its spin lies 0.10 eV lower. Among the states within 0.1 eV of the edge, that vertical distance falls to zero.", "The magnetic cell is twice as large as the crystal's primitive cell. That folds the bands, so the next band can be the same one, brought from another wavevector."], "on_the_method": {"known_error": "We have no test on magnets or on bands as narrow as its electrons' and holes', whose masses depend strongly on the functional and the U, and whose real carriers often hop as small polarons."}}, "run_times": {"this_property": ["r²SCAN+U single point with band energies, 5 runs (44 atoms, 84 k-points, spin-polarised): from 26 s (bands at 2 k-points) to 3.1 min (bands at 320 k-points) on 16 vCPUs, summing to 9.5 min.", "BoltzTraP2, band interpolation and Boltzmann transport (44 atoms, 10 bands, 92 irreducible k-points): 4 s on 4 vCPUs (AMD EPYC).", "Together these used 2.5 vCPU-hours."]}}